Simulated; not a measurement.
{"formula": "RbBa2P5O15", "space_group": "Pc", "property": "the gap in a hybrid whose share of exact exchange follows the crystal's screening", "method": {"name": "a dielectric-dependent hybrid, starting from the crystal as relaxed in r²SCAN", "program": "dft", "run_in": "DD-r²SCANH with spin–orbit coupling", "in_general": "DD-r²SCANH is r²SCAN with a share 1/ε∞ of exact exchange at every range. Elements beyond Ni bring spin–orbit coupling, except beside some lanthanides. Zero-point motion, narrowing wide gaps by up to 1 eV, is omitted. Allowing for both, over 39 solids (Riemelmoser et al., 2026, Nat. Commun. 17, 8323) its mean error was 0.1 eV for gaps under 4.5 eV and 0.4 above. HSE06 rivals it only below 2 eV. The DFT code gives the permittivity and the levels, and our own scripts find the band edges among them.", "caveats": ["This hybrid has no fitted number, but its authors chose r²SCAN as its base by agreement with measured band gaps, and this crystal may have been among those compared."]}, "notes": ["The DFT code calculated the crystal as relaxed in r²SCAN, with no atom moved, in the dielectric-dependent hybrid DD-r²SCANH, which here is r²SCAN with 39.8% exact exchange at every range."], "values": {"band_gap_by_DD-r²SCANH_in_eV": 9.57, "excess_of_the_least_direct_gap_over_the_band_gap_by_DD-r²SCANH_in_eV": 0.04, "electronic_permittivity_by_r²SCAN": 2.51}, "structure": {"cell": {"a": 8.716, "b": 7.334, "c": 13.935, "beta": 128.48}, "sites": [["Rb", "2a", 0, 0.1412, 0.0004], ["Ba", "2a", 0.1829, 0.3402, 0.3788], ["Ba", "2a", 0.5922, 0.3707, 0.2904], ["P", "2a", 0.0921, 0.3933, 0.6082], ["P", "2a", 0.3924, 0.158, 0.985], ["P", "2a", 0.4161, 0.152, 0.7836], ["P", "2a", 0.7601, 0.3456, 0.6195], ["P", "2a", 0.8058, 0.0494, 0.1866], ["O", "2a", 0.1987, 0.455, 0.1986], ["O", "2a", 0.2353, 0.2242, 0.646], ["O", "2a", 0.2953, 0.013, 0.4789], ["O", "2a", 0.3289, 0.2117, 0.8533], ["O", "2a", 0.361, 0.3239, 0.0338], ["O", "2a", 0.4242, 0.049, 0.2773], ["O", "2a", 0.5777, 0.3591, 0.4899], ["O", "2a", 0.5896, 0.2674, 0.8291], ["O", "2a", 0.621, 0.1231, 0.0555], ["O", "2a", 0.7587, 0.1634, 0.6816], ["O", "2a", 0.8112, 0.1244, 0.2882], ["O", "2a", 0.8167, 0.4961, 0.7075], ["O", "2a", 0.9364, 0.2987, 0.616], ["O", "2a", 0.979, 0.0825, 0.1922], ["O", "2a", 0.9947, 0.435, 0.4769]], "relaxed_in": "r²SCAN", "starting_structure": "a measured one from the Crystallography Open Database"}, "notes_on_the_results": {"notes": ["That share is the inverse of the electronic permittivity, which by perturbation theory in r²SCAN is 2.51, the mean of the principal values 2.48, 2.52 and 2.53.", "Band gap in DD-r²SCANH, with spin–orbit coupling: 9.57 eV, indirect, from the zone-boundary point k = (0.5, 0.5, 0) to Γ. The least direct gap is 9.62 eV, at Γ. Without the coupling the band gap is the same. Here k is in the reciprocal axes of the conventional cell."]}, "run_times": {"this_calculation": ["r²SCAN DFPT permittivity and Born charges with their ground state (46 atoms, 18 k-points, further k-points of its own for the field's response): 33 s on 16 vCPUs (AMD EPYC).", "r²SCAN-based global hybrid single point with band energies (46 atoms, 8 k-points, bands at 5 k-points): 7.9 min on 16 vCPUs (AMD EPYC).", "r²SCAN+SOC single point with band energies (46 atoms, 12 k-points, with a search for the band edges over many further k-points): 2.7 min on 16 vCPUs (Intel Xeon).", "r²SCAN-based global hybrid+SOC single point with band energies (46 atoms, 8 k-points, bands at 1 k-point): 1.9 h on 8 vCPUs (AMD EPYC).", "Together these used 18 vCPU-hours."]}}